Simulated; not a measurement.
{"material": "amorphous SiO₂/largely crystalline HfO₂ with an oxide layer of 50% Be and 50% La, at 3.6×10¹⁴ cations/cm²", "family": "thinner and thicker dipole layers between amorphous silica and largely crystalline hafnia", "design": {"dopant": "La", "codopant": "Be", "share": 50, "cations": 4}, "added_cations_1e14_per_cm2": {"Be": 1.81, "La": 1.81}, "method": "Learned potentials made this structure. NEP89 quenched the two films, and PET-MAD relaxed them, and then, with every mass set to 25 u, melted the middle of the stack at 5000 K, held it at 3200 K for 4.5 ps, cooled it to 1400 K in 9 ps and then to 100 K, and relaxed it. r²SCAN at 500 eV (PAW, Γ point, dipole correction) then relaxed it for up to 12 steps, towards 0.12 eV/Å. Atoms tagged 0 stayed where the potentials put them, and those tagged 2 moved as one body. The undoped stacks' and crystalline oxides' values were calculated beforehand in the DFT code, with the same PAW files. A threshold shift is the vacuum step of a blank, which is the same stack with a layer of HfO₂, less this stack's. The blank's layer has as many cations as this one. What HSE06 adds to the blank is taken from a blank with eight. No cell was tested for whether bonds still join the silica to the hafnia.", "check_against_measurements": "At this dose the method failed its check. With La, Al and Y, mean shifts from the blank were 0.165 V off, where predicting no shift gives 0.166, though the three came out in the measured order. From the stack with no layer, which wasn't the check's zero, they were 0.05 V off. The measured values were interpolated or scaled from other doses, and the other elements and quantities are unchecked at this one. No measured shift was compared for Be. Measured with La alone, in other stacks: −55 mV for each 10¹⁴/cm² (Suarez-Segovia et al., IEEE Electron Device Letters), and −0.35 V from a cap of unknown dose (Sato et al., VLSI Symposium 2008).", "limits": "There is no silicon channel, gate metal or fixed charge, and the layer was put at the interface by hand. The potentials have no explicit long-range electrostatics. PET-MAD's energies favour large dipoles more than r²SCAN's do, so it probably exaggerates differences between layers. The slab's free faces can set its gap. The melt's height is fixed by an assumed volume for each oxide, which the added thickness mostly repeats.", "note": "This is one small glass. Its step scatters from glass to glass by 0.6 to 1.2 V, depending on the layer, so only the mean of many is a prediction. A state's shares are as the DFT code divides it among the atoms, and another division would give other shares.", "zero_of_the_shifts": "The blank only adds HfO₂ to HfO₂, which should shift nothing, yet its vacuum step lies 0.21 ± 0.05 V from that of the stack with no layer, for an unknown cause. So the zero of these shifts is unsure by about that much, and those from the blank were mostly more negative than the measured ones.", "threshold_shift_of_all_cells_V": {"mean": -0.301, "standard_error": 0.077, "cells": 127, "mean_from_the_stack_with_no_layer": -0.089}, "r2SCAN": {"vacuum_step_hafnia_less_silica_eV": -0.455, "slab_gap_eV": 4.247, "highest_filled_state_shares": {"O": 0.95, "Si": 0.0, "Hf": 0.05, "La": 0.0, "Be": 0.0}, "lowest_empty_state_shares": {"O": 0.54, "Si": 0.08, "Hf": 0.28, "La": 0.1, "Be": 0.01}, "threshold_shift_V": -0.223, "largest_force_left_eV_per_angstrom": 0.104, "dopants": {"Be": {"effective_coordination_number": 2.88, "oxygen_bond_angstrom": 1.573, "share_of_its_oxygens_on_Si": 0.33, "share_of_its_oxygens_on_Hf": 0.67}, "La": {"effective_coordination_number": 5.22, "oxygen_bond_angstrom": 2.433, "share_of_its_oxygens_on_Si": 0.25, "share_of_its_oxygens_on_Hf": 0.83}}, "Si_O_Si_bridges": 44, "oxygens_on_one_Si": 8, "O_O_bonds": 0}, "structure_from_the_learned_potentials": {"cell_angstrom": [10.5, 10.5, 28.0], "elements": "O Si O Si O O O O O O Si O Si O O O O Si O Si O O O Si O O Si O O O O Si Si Si O O Si O Si O O O O O O O Si Si Si O Si O Si Si O Si O O O O Si O Si Si O O O O O O Si O O Hf O O O O O O O Hf O O Hf O O Hf Hf Hf Hf O O O O O Hf O O O O O Hf O Hf Hf Hf O Hf O Hf Hf O O O Hf O Hf Hf O O O O Hf O O O O O O Hf O O Hf O O Hf O O Hf Hf O O O O La O O O O Be La Be", "tags": "100011000101101101011011100110011111000111001110001001111000010000000100112112122211122211122211212112212121122112112112212212222112221121122211111111111", "positions_angstrom": [[1.213, 2.809, 10.726], [8.499, 0.38, 6.671], [6.005, 5.307, 8.263], [9.253, 5.872, 7.206], [6.962, 9.791, 11.953], [6.908, 3.759, 10.24], [2.183, 1.842, 8.452], [8.112, 10.235, 8.114], [0.698, 2.908, 6.532], [6.104, 9.058, 9.558], [9.8, 2.844, 7.379], [9.626, 6.114, 10.956], [0.971, 1.69, 9.567], [5.594, 0.103, 7.645], [2.732, 4.38, 12.167], [9.067, 0.68, 11.517], [1.512, 9.627, 8.12], [6.336, 8.566, 11.08], [10.091, 1.973, 8.715], [8.896, 7.286, 10.073], [4.325, 3.879, 9.947], [7.318, 10.379, 5.659], [6.828, 1.003, 9.991], [4.072, 4.666, 11.324], [9.528, 8.776, 10.233], [7.854, 5.862, 6.374], [1.434, 7.113, 6.357], [0.094, 9.257, 12.548], [2.762, 8.374, 10.104], [1.994, 0.681, 6.091], [9.397, 4.352, 7.745], [2.653, 9.217, 16.129], [10.155, 9.958, 11.186], [1.407, 3.417, 12.204], [1.397, 9.295, 15.101], [4.9, 8.297, 11.786], [5.011, 2.874, 6.456], [5.503, 6.865, 6.156], [4.252, 7.87, 6.164], [7.404, 7.344, 10.823], [2.488, 7.53, 12.71], [0.806, 0.291, 10.377], [9.069, 6.907, 8.47], [4.816, 9.271, 5.448], [1.29, 6.386, 15.067], [3.963, 6.201, 10.918], [6.807, 3.66, 11.861], [2.5, 8.381, 8.512], [2.096, 2.129, 6.847], [8.59, 2.023, 6.649], [3.425, 7.662, 11.408], [5.71, 4.23, 5.875], [5.738, 3.947, 9.14], [9.377, 5.383, 12.394], [6.953, 2.078, 12.361], [7.452, 0.758, 11.477], [0.081, 4.29, 12.609], [1.685, 7.072, 7.976], [0.053, 6.23, 6.238], [9.991, 10.393, 6.365], [1.025, 9.971, 6.59], [5.363, 4.315, 12.299], [6.66, 10.376, 8.827], [6.28, 5.552, 6.662], [3.852, 8.416, 7.631], [5.303, 1.534, 5.574], [3.381, 3.003, 6.422], [5.571, 2.79, 8.001], [1.128, 8.597, 5.762], [1.726, 2.422, 13.428], [5.718, 0.02, 6.022], [2.946, 6.941, 5.671], [3.89, 3.741, 15.044], [0.435, 7.954, 14.062], [6.426, 9.252, 20.732], [7.921, 5.23, 18.865], [7.996, 2.507, 18.576], [6.424, 4.005, 20.734], [6.652, 0.015, 16.772], [8.177, 3.679, 22.544], [8.176, 8.93, 22.545], [4.674, 5.119, 21.027], [8.269, 0.286, 14.864], [10.127, 3.301, 17.48], [8.117, 4.03, 17.198], [9.925, 9.253, 20.729], [1.183, 1.237, 22.492], [8.175, 10.368, 21.019], [3.097, 6.816, 18.417], [4.444, 4.004, 17.013], [6.412, 6.585, 18.385], [9.928, 1.278, 20.538], [4.677, 1.237, 22.491], [2.922, 4.006, 20.734], [3.9, 8.469, 15.351], [9.268, 6.479, 13.578], [4.677, 10.367, 21.02], [4.709, 0.301, 18.922], [1.173, 3.677, 22.552], [5.458, 10.443, 14.361], [1.11, 0.497, 18.917], [6.426, 6.529, 20.542], [2.925, 7.783, 22.124], [9.303, 5.469, 16.293], [2.925, 2.53, 22.119], [7.868, 6.819, 15.377], [9.926, 2.532, 22.12], [2.263, 8.333, 17.447], [8.5, 9.678, 16.607], [1.171, 8.93, 22.546], [1.175, 5.118, 21.027], [9.857, 1.558, 18.496], [8.005, 4.504, 12.496], [2.928, 1.283, 20.532], [3.112, 2.903, 17.875], [2.935, 1.039, 18.342], [4.671, 3.677, 22.548], [0.794, 5.082, 16.702], [6.571, 1.259, 15.176], [9.928, 4.002, 20.733], [8.168, 1.24, 22.489], [4.846, 7.765, 18.489], [1.182, 6.49, 22.496], [1.174, 10.369, 21.019], [7.614, 7.814, 17.173], [2.93, 6.533, 20.54], [2.924, 9.257, 20.737], [9.925, 6.529, 20.542], [8.177, 6.489, 22.497], [1.366, 5.533, 18.584], [6.505, 1.136, 18.447], [6.424, 1.28, 20.533], [4.677, 8.927, 22.545], [6.426, 7.781, 22.124], [9.31, 8.298, 15.327], [5.874, 2.488, 16.983], [9.926, 7.785, 22.121], [6.253, 7.66, 14.601], [3.008, 0.234, 16.549], [6.423, 2.532, 22.117], [8.177, 5.119, 21.024], [4.676, 6.486, 22.502], [8.041, 2.9, 15.411], [3.244, 5.695, 16.708], [4.775, 5.171, 18.783], [10.099, 1.934, 14.907], [9.984, 0.527, 16.793], [8.277, 10.484, 18.767], [1.318, 3.522, 15.597], [6.516, 5.389, 16.564], [5.291, 8.952, 14.723], [3.646, 6.265, 14.494], [2.49, 3.157, 14.687]]}, "structure_after_r2SCAN": {"cell_angstrom": [10.5, 10.5, 28.0], "elements": "O Si O Si O O O O O O Si O Si O O O O Si O Si O O O Si O O Si O O O O Si Si Si O O Si O Si O O O O O O O Si Si Si O Si O Si Si O Si O O O O Si O Si Si O O O O O O Si O O Hf O O O O O O O Hf O O Hf O O Hf Hf Hf Hf O O O O O Hf O O O O O Hf O Hf Hf Hf O Hf O Hf Hf O O O Hf O Hf Hf O O O O Hf O O O O O O Hf O O Hf O O Hf O O Hf Hf O O O O La O O O O Be La Be", "tags": "100011000101101101011011100110011111000111001110001001111000010000000100112112122211122211122211212112212121122112112112212212222112221121122211111111111", "positions_angstrom": [[1.271, 2.866, 10.683], [8.499, 0.38, 6.671], [6.005, 5.307, 8.263], [9.253, 5.872, 7.206], [7.096, 9.802, 11.904], [6.947, 3.759, 10.194], [2.183, 1.842, 8.452], [8.112, 10.235, 8.114], [0.698, 2.908, 6.532], [6.154, 9.038, 9.554], [9.8, 2.844, 7.379], [9.751, 6.096, 10.889], [0.986, 1.725, 9.562], [5.594, 0.103, 7.645], [2.788, 4.546, 12.08], [9.131, 0.712, 11.385], [1.512, 9.627, 8.12], [6.441, 8.573, 11.077], [10.091, 1.973, 8.715], [8.98, 7.287, 10.069], [4.332, 3.895, 9.937], [7.318, 10.379, 5.659], [6.807, 1.015, 9.979], [4.16, 4.747, 11.28], [9.619, 8.775, 10.194], [7.854, 5.862, 6.374], [1.434, 7.113, 6.357], [0.218, 9.319, 12.473], [2.829, 8.413, 10.082], [1.994, 0.681, 6.091], [9.397, 4.352, 7.745], [2.976, 9.386, 15.936], [10.224, 9.985, 11.125], [1.553, 3.476, 12.144], [1.708, 9.424, 14.919], [5.0, 8.343, 11.801], [5.011, 2.874, 6.456], [5.503, 6.865, 6.156], [4.252, 7.87, 6.164], [7.502, 7.347, 10.832], [2.594, 7.571, 12.633], [0.888, 0.321, 10.349], [9.069, 6.907, 8.47], [4.816, 9.271, 5.448], [1.611, 6.515, 14.986], [4.124, 6.277, 10.843], [6.902, 3.71, 11.815], [2.5, 8.381, 8.512], [2.096, 2.129, 6.847], [8.59, 2.023, 6.649], [3.546, 7.717, 11.353], [5.71, 4.23, 5.875], [5.738, 3.947, 9.14], [9.516, 5.388, 12.344], [7.071, 2.13, 12.323], [7.52, 0.786, 11.429], [0.183, 4.256, 12.6], [1.685, 7.072, 7.976], [0.053, 6.23, 6.238], [9.991, 10.393, 6.365], [1.025, 9.971, 6.59], [5.459, 4.386, 12.236], [6.66, 10.376, 8.827], [6.28, 5.552, 6.662], [3.852, 8.416, 7.631], [5.303, 1.534, 5.574], [3.381, 3.003, 6.422], [5.571, 2.79, 8.001], [1.128, 8.597, 5.762], [2.037, 2.482, 13.308], [5.718, 0.02, 6.022], [2.946, 6.941, 5.671], [4.274, 3.849, 14.88], [0.741, 8.041, 13.949], [6.83, 9.428, 20.55], [8.301, 5.384, 18.677], [8.395, 2.651, 18.418], [6.828, 4.182, 20.551], [7.035, 0.168, 16.608], [8.58, 3.856, 22.362], [8.58, 9.107, 22.363], [5.078, 5.296, 20.845], [8.642, 0.425, 14.694], [10.484, 3.39, 17.239], [8.458, 4.156, 17.035], [10.329, 9.43, 20.546], [1.586, 1.413, 22.31], [8.578, 10.545, 20.836], [3.474, 6.987, 18.24], [4.835, 4.155, 16.836], [6.777, 6.735, 18.226], [10.332, 1.455, 20.355], [5.08, 1.413, 22.309], [3.326, 4.183, 20.552], [4.214, 8.649, 15.136], [9.494, 6.516, 13.486], [5.08, 10.544, 20.837], [5.104, 0.456, 18.735], [1.577, 3.854, 22.37], [5.813, 10.596, 14.209], [1.511, 0.655, 18.735], [6.829, 6.706, 20.36], [3.328, 7.96, 21.941], [9.635, 5.602, 16.149], [3.328, 2.707, 21.937], [8.166, 6.933, 15.23], [10.329, 2.709, 21.938], [2.63, 8.496, 17.262], [8.867, 9.804, 16.43], [1.575, 9.107, 22.364], [1.579, 5.294, 20.844], [10.237, 1.672, 18.323], [8.1, 4.576, 12.416], [3.332, 1.46, 20.349], [3.518, 3.052, 17.71], [3.334, 1.189, 18.163], [5.075, 3.854, 22.365], [1.113, 5.208, 16.555], [6.946, 1.404, 15.011], [10.332, 4.179, 20.55], [8.572, 1.417, 22.307], [5.217, 7.924, 18.309], [1.585, 6.666, 22.313], [1.578, 10.546, 20.836], [7.944, 7.96, 17.01], [3.334, 6.71, 20.357], [3.328, 9.434, 20.555], [10.329, 6.705, 20.36], [8.581, 6.665, 22.315], [1.758, 5.684, 18.406], [6.899, 1.286, 18.273], [6.827, 1.456, 20.351], [5.08, 9.103, 22.363], [6.83, 7.957, 21.942], [9.626, 8.399, 15.177], [6.281, 2.66, 16.831], [10.329, 7.962, 21.939], [6.55, 7.785, 14.431], [3.329, 0.408, 16.35], [6.827, 2.708, 21.935], [8.581, 5.295, 20.842], [5.079, 6.663, 22.319], [8.387, 3.047, 15.224], [3.68, 5.866, 16.535], [5.161, 5.326, 18.612], [10.474, 2.092, 14.825], [10.37, 0.619, 16.635], [8.669, 10.638, 18.6], [1.723, 3.699, 15.428], [6.863, 5.519, 16.386], [5.621, 9.107, 14.544], [3.994, 6.42, 14.367], [2.869, 3.266, 14.538]]}, "run_times": ["melt and quench of 2 cells with the learned potential PET-MAD, 64 runs (153 atoms): 1,815 to 4,744 s each on 4 vCPUs (AMD EPYC, Intel Xeon).", "r²SCAN relaxation, 127 runs (153 atoms): 96 to 649 s each on 16 vCPUs (AMD EPYC, Intel Xeon).", "HSE06 single point, 4 runs (153 atoms): 370 to 755 s each on 16 vCPUs (AMD EPYC, Intel Xeon)."]}